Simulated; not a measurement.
{"formula": "Tl2TeI2Br4", "space_group": "I4/m", "property": "Bader charges", "method": {"name": "r²SCAN+rVV10, with Bader's analysis of the density", "program": "our DFT code", "known_error": "In our tests on over 100 crystals, our DFT code's and VASP's mean charges of an element differed by 0.01 e in the median, and by about 0.3 e at most, in perchlorates, where our DFT code's match a calculation with all the electrons."}, "notes": ["A Bader charge is not an oxidation state: in a salt it's usually smaller, and in an alloy it also counts how the atoms share the space.", "Our own script averages the atoms' charges, and gives any maximum of the density on a bond between two like atoms of a non-metal or metalloid to those atoms.", "The values leave out spin–orbit coupling.", "The remaining notes are on the crystal's structure and ground state.", "Without spin–orbit coupling, the gap in r²SCAN+rVV10 of a halide of Tl or Pb is typically about 10% too narrow."], "structure": {"cell": {"a": 7.349, "c": 11.533}, "sites": [["Tl", "4d", 0, 0.5, 0.25], ["Te", "2a", 0, 0, 0], ["I", "4e", 0, 0, 0.2553], ["Br", "8h", 0.1905, 0.3158, 0]], "relaxed_in": "r²SCAN+rVV10", "starting_structure": "a calculated one, made by putting other elements into a structure from the Materials Project or the Crystallography Open Database and relaxing it with the learned potential PET-OMat"}, "values": {"mean_charges_e": {"Tl": 0.7, "Te": 1.25, "I": -0.35, "Br": -0.49}, "mean_basin_volumes_Å3": {"Tl": 32.6, "Te": 20.4, "I": 43.2, "Br": 34.9}}, "ground_state": {"method": "r²SCAN+rVV10", "program": "our DFT code", "energy_above_hull_meV_per_atom": 5, "magnetic_order": "none"}, "run_times": {"this_property": ["Our DFT code, r²SCAN+rVV10 single point with Bader charges (9 atoms, 5×5×5 k-mesh): 33 s on 4 vCPUs (Intel Xeon)."]}}